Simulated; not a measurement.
{"formula": "RaZnAm2O5", "space_group": "I4/mcm", "property": "band gap", "method": {"name": "HSE06, without phonons or spin–orbit coupling", "program": "our DFT code", "known_error": "We have no test on such magnets, and in our tests on four magnetic dioxides of actinides HSE06 missed the measured gap by 0.3 eV on average."}, "notes": ["With americium this gap may depend on the code: in our one test, of its diiodide, VASP's was 0.4 eV narrower than our DFT code's.", "HSE06 with spin–orbit coupling isn't set up here for magnets.", "Spin–orbit coupling, which is left out, splits a partly filled f shell, and may change this gap markedly.", "The remaining notes are on the crystal's structure and ground state.", "Nearly all the compounds of Am and Ra from which the hull is built are copies of like elements' compounds, so a missing competing phase is likelier than usual.", "A partly filled 5f shell has several states in r²SCAN, and a calculation can end in one that is up to 0.1 eV per atom above the lowest, with another gap and another ranking of the magnetic orders. In our tests against measurement, r²SCAN bound trivalent americium too weakly, by about 0.8 eV for each Am atom, and tetravalent by 0.4. So it can make americium divalent where it really isn't.", "The ground state's moments on americium are the spins alone, without the orbital moments that spin–orbit coupling brings. In trivalent americium, the usual kind, the orbital moment cancels the spin, so americium may really have no moment.", "r²SCAN puts the filled 5f levels of americium too high and the empty ones too low, so the real gap may be much wider than r²SCAN's, as it was by 1.5 to 2 eV in our tests of three dioxides.", "r²SCAN can choose the wrong magnetic order, or give one to a crystal that really has none."], "caution": "The crystal's structure or ground state is in some doubt; see the notes after the results.", "values": {"band_gap_eV": 2.62, "gap_type": "direct", "valence_top_at": "Γ", "conduction_bottom_at": "Γ", "least_direct_gap_eV": 2.62, "band_gap_with_spin_orbit_eV": null}, "structure": {"cell": {"a": 6.754, "c": 11.73}, "sites": [["Ra", "4a", 0, 0, 0.25], ["Zn", "4b", 0, 0.5, 0.25], ["Am", "8h", 0.1765, 0.6765, 0], ["O", "4c", 0, 0, 0], ["O", "16l", 0.1443, 0.6443, 0.3693]], "relaxed_in": "r²SCAN", "starting_structure": "a guess, made by putting other elements into another crystal's structure, with its cell estimated from like compounds, by learned potentials and a fit to DFT's volumes"}, "ground_state": {"method": "r²SCAN", "program": "our DFT code", "energy_above_hull_meV_per_atom": 45, "band_gap_eV": 0.13, "band_gap_with_spin_orbit_eV": 0.0, "magnetic_order": "ferromagnetic", "kind_of_order_is_decided_in_this_method": false}, "notes_on_the_results": {"notes": ["Both edges belong to the majority spin.", "The remaining notes are on the crystal's structure and ground state.", "Another structure of this formula, one built by analogy with a form of BaSm₂ZnO₅, in space group Pnma, lies 27 meV per atom below the crystal.", "The magnetic order is undecided, since an order that lay near or below parallel spins in rougher runs has no final run on this structure.", "The gap depends on the magnetic order: on the k-points of the final runs in r²SCAN, an order with opposed spins at +8.2 meV per Am has a gap about 0.3 eV wider than the given order's.", "A distortion to a lower symmetry shifts atoms by up to 0.06 Å, which is averaged out in the structure that is given."]}, "run_times": {"this_property": ["Our DFT code, HSE06 single point with band energies, 2 runs (18 atoms, 3×3×3 k-mesh, bands at 5 k-points, spin-polarised): 6.4 to 6.6 min each on 32 vCPUs (Intel Xeon).", "Our DFT code, PBEsol+U single point, 2 runs (18 atoms, 16 k-points, spin-polarised): 24 to 42 s each on 4 vCPUs (Intel Xeon).", "Our DFT code, PBEsol+U search for the lowest filling of the orbitals (18 atoms, 16 k-points, spin-polarised, light settings): 2.1 min on 4 vCPUs (Intel Xeon).", "Together these used 7.2 vCPU-hours."]}}